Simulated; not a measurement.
{"formula": "C5H9DyN2O8", "space_group": "C222_1", "property": "band gap under pressure", "method": {"name": "r²SCAN+rVV10, from cells of slightly less and more volume with the shape and atoms relaxed, at 0 K", "program": "our DFT code", "known_error": "In our tests of r²SCAN on nine mostly stiff crystals without moments, the gap's dE/d ln V was on average 1.0 eV from the measured one and its dE/dP 7 meV per GPa, though a soft crystal's error per GPa can be many times that; none of those tests used our PAW files with 4f in the core."}, "notes": ["With 4f held in the core, the band edges are those of the other electrons, and the real crystal may have a 4f level between them.", "The remaining notes are on the crystal's structure and ground state.", "Dy is calculated as trivalent, with its 4f electrons held in the core, so their moment and levels are left out. Its PAW file is pslibrary's, regenerated with an added f projector that was set by agreement with VASP.", "The gap in r²SCAN+rVV10 is usually too narrow, but the 4f levels that are left out, above all Pr's and Tb's, can really lie inside a wide gap, and make the real one narrower still."], "caution": "Some of these results are doubtful; see the notes after them.", "values": {"gap_slope_with_pressure_meV_per_GPa": -19.4, "gap_slope_with_log_volume_eV": 0.82, "least_direct_gap_slope_with_log_volume_eV": 0.48, "hydrostatic_bulk_modulus_GPa": 42.1}, "structure": {"cell": {"a": 6.61, "b": 18.393, "c": 8.362}, "sites": [["N", "8c", 0.1403, 0.0603, 0.3335], ["H", "4a", 0.2559, 0, 0], ["H", "4b", 0, 0.1525, 0.25], ["H", "4b", 0, 0.813, 0.25], ["H", "8c", 0.1588, 0.0052, 0.3276], ["H", "8c", 0.1953, 0.2099, 0.0505], ["H", "8c", 0.2373, 0.0911, 0.3999], ["Dy", "4b", 0, 0.3568, 0.25], ["C", "4a", 0.4229, 0, 0], ["C", "4b", 0, 0.0933, 0.25], ["C", "4b", 0, 0.8728, 0.25], ["C", "8c", 0.2295, 0.2564, 0.9712], ["O", "8c", 0.0137, 0.4494, 0.0699], ["O", "8c", 0.1654, 0.0953, 0.7738], ["O", "8c", 0.1745, 0.3183, 0.0166], ["O", "8c", 0.1789, 0.256, 0.3426]], "relaxed_in": "r²SCAN+rVV10", "starting_structure": "a measured one from the Crystallography Open Database"}, "ground_state": {"method": "r²SCAN+rVV10", "program": "our DFT code", "energy_above_hull_meV_per_atom": 125, "band_gap_eV": 5.08, "magnetic_order_without_4f_moments": "none"}, "notes_on_the_results": {"notes": ["With 2% less and more volume (steps of 0.02 in ln V), and the shape and atoms relaxed, the pressure changes by +0.86 and −0.83 GPa, which is a bulk modulus of 42.1 GPa. Each 1% of volume changes a by 0.27%, b by −0.07% and c by 0.80%.", "The r²SCAN+rVV10 gap changes by −19 meV when squeezed and by +14 meV when stretched, so dE/d ln V is 0.82 eV and dE/dP is −19.4 meV per GPa.", "The least direct gap changes by −13 meV when squeezed and by +6 meV when stretched, so its dE/d ln V is 0.48 eV and its dE/dP is −11.4 meV per GPa. The two sides differ, so that slope is rough.", "Its elastic constants didn't settle whether the structure is mechanically stable, and these results are for it with its symmetry kept.", "A slope of under 1 eV in the volume is within the method's error, so even its sign is unsure."]}, "run_times": {"this_property": ["Our DFT code, r²SCAN+rVV10 relaxation in a fixed cell, 8 runs (50 atoms, 72 k-points): from 22 s (2 steps) to 95 s (6 steps) on 16 vCPUs, summing to 8.0 min.", "Our DFT code, r²SCAN+rVV10 single point with band energies, 3 runs (50 atoms, 24 k-points, bands at 18 k-points): 12 to 21 s each on 16 vCPUs (AMD EPYC), summing to 46 s.", "Together these used 2.3 vCPU-hours."]}}